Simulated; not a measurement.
{"formula": "Tl2PbMnBr6", "space_group": "R-3", "property": "orbital make-up of the electronic states", "method": {"name": "r²SCAN+U+rVV10 (U = 1.7 eV on Mn), with Löwdin's projections of the states", "program": "our DFT code", "known_error": "In our tests on eleven compounds of Cr to Ni, VASP's U, which acts on other orbitals than our DFT code's, gave the d states 1 to 9 points more of the valence edge, in one made the lowest empty state another band's, and moved the d states' centre up by up to 0.4 eV and the anion's p down by up to 0.6 in the five where those were compared, while another choice of orbitals often changes a share by 10 to 60% of itself."}, "notes": ["Our DFT code projects the states on free atoms' orbitals, made orthogonal by Löwdin's method, and our own script averages over energy, so counts and shares are approximate.", "A shell's centre is the mean energy of the middle 80% of its filled states, over all its element's atoms, and its marks are the means around their 10% and 90% points. Its count includes its share of the bonds, so a formally empty shell has one too.", "Energies are from the valence-band top, and states are counted down to −12 eV, or −17 for Tl 6s, Tl 6p, Pb 6s, Pb 6p and Br 4p. A shell may have gaps between its marks, so its centre is a mean and needn't be a level. Weight in a distant band can pull a mark far out, and the centre too.", "The U lowers the filled states of the shell that it acts on and raises the empty ones, so these figures depend on its size.", "The shares of the highest filled and the lowest empty state are means over any states that are degenerate with them. Those within 0.3 eV can differ, since a flatter band nearby can outweigh that state.", "The rest of the states lies in shells that aren't named, such as most elements' outer s, or in no orbital, as between the atoms. Most metals' empty p shells aren't projected on, so their neighbours' counts and shares take in part of that weight.", "These states are calculated without spin–orbit coupling, which would split Br 4p, Pb 6p and Tl 6p.", "The remaining notes are on the crystal's structure and ground state.", "In our tests on five chlorides and bromides, the gap in r²SCAN with a U was up to 1.5 eV too narrow.", "With spin–orbit coupling a gap in r²SCAN+U+rVV10 is usually too narrow, so it needn't be nearer the real one than the gap without.", "r²SCAN+U+rVV10 can choose the wrong magnetic order, or give one to a crystal that really has none."], "structure": {"cell": {"a": 7.922, "c": 18.203}, "sites": [["Tl", "6c", 0, 0, 0.2694], ["Pb", "3a", 0, 0, 0], ["Mn", "3b", 0, 0, 0.5], ["Br", "18f", 0.0286, 0.4274, 0.25]], "relaxed_in": "r²SCAN+U+rVV10 (U = 1.7 eV on Mn)", "starting_structure": "a calculated one from the Alexandria database"}, "values": {"filled_shells": {"Tl 6s": {"electrons_per_atom": 2.0, "centre_eV": -3.65, "lower_mark_eV": -4.6, "upper_mark_eV": -0.7}, "Tl 6p": {"electrons_per_atom": 0.8, "centre_eV": null, "lower_mark_eV": null, "upper_mark_eV": -1.3}, "Pb 6s": {"electrons_per_atom": 2.0, "centre_eV": -6.63, "lower_mark_eV": -8.1, "upper_mark_eV": -0.9}, "Pb 6p": {"electrons_per_atom": 1.4, "centre_eV": null, "lower_mark_eV": null, "upper_mark_eV": -1.4}, "Mn 3d": {"electrons_per_atom": 5.2, "centre_eV": -3.33, "lower_mark_eV": -4.1, "upper_mark_eV": -1.2}, "Br 4p": {"electrons_per_atom": 5.5, "centre_eV": -1.86, "lower_mark_eV": -3.8, "upper_mark_eV": -0.7}}, "shares_within_0.3_eV_of_the_valence_band_top_percent": {"Br 4p": 71, "Mn 3d": 14, "Pb 6s": 9, "Tl 6s": 2, "Pb 6p": 1, "Tl 6p": 1, "the rest": 2}, "shares_within_0.3_eV_of_the_conduction_band_bottom_percent": {"Pb 6p": 43, "Tl 6p": 18, "Mn 3d": 10, "Br 4p": 8, "Tl 6s": 1, "the rest": 19}, "shares_of_the_highest_filled_state_percent": {"Br 4p": 71, "Mn 3d": 13, "Pb 6s": 10, "Tl 6s": 3, "Pb 6p": 1, "the rest": 1}, "shares_of_the_lowest_empty_state_percent": {"Pb 6p": 36, "Tl 6p": 32, "Br 4p": 8, "Mn 3d": 7, "Tl 6s": 2, "the rest": 15}}, "ground_state": {"method": "r²SCAN+U+rVV10", "program": "our DFT code", "energy_above_hull_meV_per_atom": 54, "magnetic_order": "antiferromagnetic"}, "notes_on_the_results": {"notes": ["Part of Tl 6p lies far down, among the s bands, which pull its lower mark down to −14.3 eV, and can pull its centre too, which comes out at −4.13 eV, so neither is given as a value.", "Part of Pb 6p lies far down, among the s bands, which pull its lower mark down to −14.2 eV, and can pull its centre too, which comes out at −4.29 eV, so neither is given as a value."]}, "run_times": {"this_property": ["Our DFT code, r²SCAN+U+rVV10 single point with density of states (20 atoms, 48 k-points, 405-point k-mesh for the density of states, spin-polarised): 5.0 min on 16 vCPUs (Intel Xeon)."]}}